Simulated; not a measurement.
{"formula": "HgIn2Se3", "space_group": "C2/m", "property": "one free layer's structure and bands, and the energy to peel it off the crystal", "method": {"name": "r²SCAN+rVV10, with HSE06 for the gap that is marked so", "program": "dft", "known_error": "In our tests its exfoliation energies lay within the wide scatter of measurements for three crystals and 35% under the one measurement for a fourth, the gaps of 11 monolayers were on average a fifth narrower than tunnelling spectra give on a substrate (which itself narrows them), and the ionisation energies of three dichalcogenides were within 0.15 eV of the usual values on a substrate, so that with the narrow gaps their affinities came out 0.4 to 0.6 eV too large, while wide-gap BN's ionisation energy was 1.5 eV too small. Those tests were all without HSE06."}, "notes": ["Here k is in the reciprocal vectors of the layer's cell.", "The layer's other figures leave out spin–orbit coupling.", "The shortest contact between the crystal's layers is Se–Se.", "The layer was relaxed with about 14 Å of vacuum between its images, keeping its symmetry, and wasn't tested for distortions or unstable vibrations. Its cell is converged to about 0.3% by its stress, with any steps made between relaxations in fixed cells.", "The space group and the ground state are the bulk crystal's, as are the sizes of the errors in the later notes, though their warnings about the method hold for the layer too.", "The remaining notes are on the crystal's structure and ground state.", "The gap in r²SCAN+rVV10 is typically 20 to 30% too narrow, by our tests."], "caution": "Some of these results are doubtful; see the notes after them.", "structure": {"free_layer": {"layer_group_in_its_standard_setting": "c2/m11", "cell": {"a": 4.054, "b": 10.646, "gamma": 100.98}, "columns": ["element", "x", "y", "height_Å"], "atoms": [["Hg", 0.3159, 0.6318, -0.609], ["Hg", 0.6841, 0.3682, 0.609], ["In", 0.6958, 0.3916, -2.058], ["In", 0.0401, 0.0802, -1.493], ["In", 0.9599, 0.9198, 1.493], ["In", 0.3042, 0.6084, 2.058], ["Se", 0.2599, 0.5199, -3.049], ["Se", 0.576, 0.1519, -3.005], ["Se", 0.9185, 0.8371, -0.96], ["Se", 0.0814, 0.1629, 0.96], ["Se", 0.424, 0.8481, 3.005], ["Se", 0.7401, 0.4801, 3.049]], "relaxed_in": "r²SCAN+rVV10"}, "bulk_crystal": {"cell": {"a": 20.831, "b": 4.061, "c": 8.884, "beta": 94.36}, "sites": [["Hg", "4i", 0.1821, 0, 0.4397], ["In", "4i", 0.2033, 0, 0.7406], ["In", "4i", 0.4552, 0, 0.3291], ["Se", "4i", 0.0855, 0, 0.8438], ["Se", "4i", 0.2255, 0, 0.1617], ["Se", "4i", 0.4213, 0, 0.6054]], "relaxed_in": "r²SCAN+rVV10", "starting_structure": "a calculated one from the Alexandria database"}}, "values": {"exfoliation_energy_meV_per_Å2": 11.8, "exfoliation_energy_meV_per_atom": 42, "layer_band_gap_eV": 1.89, "layer_gap_is_direct": false, "layer_least_direct_gap_eV": 2.04, "layer_valence_top_at": "a point near k = (0.15, −0.07)", "layer_conduction_bottom_at": "Γ", "layer_band_gap_hse06_eV": 2.26, "layer_band_gap_with_spin_orbit_eV": 1.86, "layer_ionisation_energy_eV": 5.74, "layer_electron_affinity_eV": 3.85, "layer_magnetic_order": "none", "layer_thickness_between_outermost_nuclei_Å": 6.1, "layer_strain_when_freed_percent": {"least": -0.2, "greatest": 0.3}, "layer_spacing_in_the_crystal_Å": 8.86, "shortest_contact_between_layers_Å": 3.72}, "ground_state": {"method": "r²SCAN+rVV10", "program": "dft", "energy_above_hull_meV_per_atom": 56, "magnetic_order": "none"}, "notes_on_the_results": {"notes": ["Where the edges lie is less sure than the gap, since other valleys may come close.", "In HSE06, by the DFT code, at the same positions and without spin–orbit coupling, the layer's gap is 2.26 eV, indirect by 0.21 eV. The crystal's gap in HSE06 is 1.84 eV.", "In the DFT code's r²SCAN+rVV10, the layer's gap is 1.86 eV with spin–orbit coupling and 1.89 eV without."]}, "run_times": {"this_property": ["r²SCAN+rVV10 single point, 8 runs (12 atoms): from 18 s (12 k-points, cell with vacuum) to 28 s (18 k-points, cell with vacuum) on 4 vCPUs (Intel Xeon), summing to 3.1 min.", "r²SCAN+rVV10 single point, 5 runs (12 atoms, 54 k-points): 7 to 19 s each on 16 vCPUs (Intel Xeon), summing to 56 s.", "r²SCAN+rVV10 relaxation in a fixed cell, 4 runs (12 atoms, 18 k-points, cell with vacuum): from 9 s (5 steps) to 34 s (8 steps) on 16 vCPUs, summing to 87 s.", "r²SCAN+rVV10 single point with band energies, 6 runs (12 atoms): from 11 s (18 k-points, bands at 50 k-points, cell with vacuum) to 26 s (12 k-points, bands at 37 k-points) on 16 vCPUs, summing to 1.8 min.", "HSE06 single point with band energies, 2 runs (12 atoms): 44 s (60 k-points, bands at 5 k-points) and 61 s (12 k-points, bands at 4 k-points) on 32 vCPUs (Intel Xeon).", "r²SCAN+rVV10+SOC single point with band energies (12 atoms, 12 k-points, bands at 10 k-points, cell with vacuum): 24 s on 16 vCPUs (Intel Xeon).", "Together these used 2.4 vCPU-hours."]}}